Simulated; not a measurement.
{"formula": "Hf6ZrNb", "space_group": "Amm2", "property": "optical response and colour of a metal", "method": {"name": "r²SCAN", "program": "dft", "known_error": "In our tests on 21 metals, its reflectance near 633 nm missed the measured one by 4 percentage points in the median, but by 19 to 28 in copper, TiN and AuAl₂, and in an earlier test by 38 in VN."}, "notes": ["The spectrum is that of independent particles, without local fields or spin–orbit coupling. The free electrons' damping isn't calculated, but taken as 0.1 eV. The transitions between bands are smeared by 0.1 eV, and their lifetimes, which would smooth peaks and dips, are left out.", "A reflectance is a flat surface's at normal incidence, and the colour is that of its mirror reflection in daylight. They and ε are means over polarisations. The film is free-standing and has that mean ε, and the sunlight is AM1.5G. The sphere is far smaller than the wavelength, and a value for a range is a mean over photon energy.", "The lowest plasmon is taken as the first energy at which ε₁ rises through zero with an ε₂ under 2, or under 5 if that zero is sharp. The strongest peak of energy loss can lie far higher. Over 8 eV ε₁ often grazes zero, so the plasmon can be many eV wide, and another zero could have counted. Its energy hasn't been tested against measurement."], "values": {"unscreened_plasma_energy_of_free_electrons_eV": 2.84, "least_unscreened_plasma_energy_over_polarisations_eV": 2.48, "polarisation_of_plasmon_and_onset": "along b", "lowest_plasmon_eV": 17.21, "interband_onset_eV": null, "reflectance_percent": {"450 nm": 52, "550 nm": 57, "633 nm": 60, "650 nm": 61}, "permittivity_at_633_nm": {"ε1": -5.3, "ε2": 23}, "interband_ε2": {"0.5 eV": 86, "0.75 eV": 65, "1 eV": 47, "1.25 eV": 39, "1.5 eV": 34, "2 eV": 22, "3 eV": 15, "5 eV": 7.9}, "plasmonic_quality_−ε1/ε2_at_633_nm": 0.23, "colour_CIELAB": {"L*": 80, "a*": 1, "b*": 5, "C*": 5}, "sunlight_absorbed_by_an_opaque_piece_percent": 38, "daylight_through_a_10_nm_film_percent": 22, "width_of_hyperbolic_range_eV": 0.0, "absorption_of_a_small_sphere_in_water_um2_per_um3": {"400 to 700 nm": 14, "700 to 1350 nm": 4.0}, "mean_interband_ε2_from_800_to_2500_nm": 51}, "structure": {"cell": {"a": 4.699, "b": 7.892, "c": 9.443}, "sites": [["Hf", "2a", 0, 0, 0], ["Hf", "2a", 0, 0, 0.4436], ["Hf", "4d", 0, 0.2129, 0.7139], ["Hf", "4e", 0.5, 0.2208, 0.9396], ["Zr", "2b", 0.5, 0, 0.2117], ["Nb", "2b", 0.5, 0, 0.6557]], "relaxed_in": "r²SCAN", "starting_structure": "a calculated one from the Alexandria database"}, "ground_state": {"method": "r²SCAN", "program": "dft", "energy_above_hull_meV_per_atom": 85, "magnetic_order": "none"}, "notes_on_the_results": {"notes": ["The free electrons' plasma energy is 2.84 eV (2.5 along a, 3.1 along b and 2.9 along c). The plasmon is given for light polarised along b, where the crystal conducts best. That polarisation's ε₁ first rises through zero at 1.46 eV, but with an ε₂ of 28 that is too damped to count as a plasmon. The lowest zero that is sharp, or has little loss, is the plasmon at 17.21 eV.", "For light polarised along b, the ε₂ of the transitions between bands is already over 1 at 0.3 eV, the lowest energy that is looked at, so no onset is given. A clear window, in which it stays under 1 just above the plasmon, is looked for only where the plasmon lies under 5 eV.", "At 633 nm, depending on the polarisation, it reflects 63% along a, 55% along b and 63% along c, a contrast of 8 points.", "The absorption of a small sphere of it in water has no strong, clear peak between 0.5 and 5 eV, but rises to 68 μm² per μm³ by 5 eV. The sphere's plasmon needs ε₁ near −3.5 and a small ε₂.", "From 2.76 eV to 3.43 eV, ε₁ is negative for one polarisation and positive for another, and that is the widest of several such stretches. But to count as hyperbolic it has to be larger in size than ε₂ in both, and no such range is 0.05 eV wide. Within that stretch it comes nearest at 3.08 eV, where ε is −4.1 + 15i along a, 1.8 + 15i along b and −2.1 + 15i along c."]}, "run_times": {"this_property": ["r²SCAN single point with independent-particle optics (8 atoms, 336 k-points, 168-point k-mesh for the optics, 182 bands, k·p interpolation between the k-points): 3.8 min on 4 vCPUs (Intel Xeon)."]}}